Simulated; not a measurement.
{"formula": "Sm2NiMnO6", "space_group": "P2_1/c", "property": "electronic permittivity and Born charges", "method": {"name": "HSE06 perturbation theory, with the ions held, on the structure from r²SCAN+U (U = 2.4 eV on Ni and 1.7 eV on Mn), in its magnetic order", "program": "our DFT code", "known_error": "In our tests of HSE06 on 15 magnetic insulators, beside four in which it gave no value or didn't finish, the electronic permittivity was typically 6% from the measured one, and no crystal's mean error was much over 10%, except in two compounds of Eu, whose values were 20 and 51% too high, but no tested crystal had 4f in the core."}, "notes": ["The indices and the reflectance, at normal incidence, hold well below the gap and above the vibrations, and the polarisability is by Clausius and Mossotti's relation. A single permittivity is a mean over directions, and the single index and the reflectance follow from the mean electronic permittivity. The principal indices are listed lowest first, and the birefringence is their spread.", "Tensors have x along a and y in the plane of a and b, and a Born tensor is that of the atom at its site's listed position, with a row for each direction of the field. An element's sites are numbered in the structure's order.", "The structure's stability wasn't tested in HSE06.", "The remaining notes are on the crystal's structure and ground state.", "Sm is calculated as trivalent, with its 4f electrons held in the core, so their moment and levels are left out. Its PAW file is pslibrary's, regenerated with an added f projector that was set by agreement with VASP.", "Sm's empty 4f level may really lie below the conduction band, and narrow the gap.", "In our tests on oxides, the gap in r²SCAN with a U missed measured ones by 0.5 eV on average, and was about as often too wide as too narrow.", "r²SCAN+U can choose the wrong magnetic order, or give one to a crystal that really has none."], "caution": "Some of these results are doubtful; see the notes after them.", "values": {"electronic_permittivity": 5.48, "refractive_index": 2.34, "principal_refractive_indices": [2.318, 2.347, 2.355], "birefringence": 0.037, "reflectance_below_the_gap": 0.161, "electronic_polarisability_Å3_per_formula_unit": 16.0, "electronic_permittivity_tensor": [[5.49, 0, 0.05], [0, 5.55, 0], [0.05, 0, 5.39]], "born_charges_e": [{"site": "Sm", "mean": 4.02, "tensor": [[4.16, 0.26, 0.2], [0.21, 4.04, 0.09], [-0.13, 0.3, 3.87]]}, {"site": "Ni", "mean": 2.4, "tensor": [[2.33, 0.16, -0.18], [-0.09, 2.48, 0.03], [0.16, 0.05, 2.38]]}, {"site": "Mn", "mean": 4.14, "tensor": [[4.09, 0.29, 0.32], [0, 4.15, -0.14], [-0.14, -0.09, 4.19]]}, {"site": "O1", "mean": -2.42, "tensor": [[-2.87, 0.53, -0.17], [0.66, -2.42, 0.19], [-0.14, 0.02, -1.98]]}, {"site": "O2", "mean": -2.44, "tensor": [[-2.3, -0.72, -0.42], [-0.57, -3.1, -0.48], [-0.27, -0.31, -1.94]]}, {"site": "O3", "mean": -2.43, "tensor": [[-2.21, 0.24, 0.32], [0.28, -1.84, 0.17], [0.52, 0.23, -3.24]]}]}, "structure": {"cell": {"a": 5.33, "b": 5.533, "c": 9.277, "beta": 124.92}, "sites": [["Sm", "4e", 0.2351, 0.0594, 0.7494], ["Ni", "2a", 0, 0, 0], ["Mn", "2d", 0.5, 0, 0.5], ["O", "4e", 0.1666, 0.1953, 0.4547], ["O", "4e", 0.259, 0.7141, 0.4519], ["O", "4e", 0.3474, 0.0236, 0.2584]], "relaxed_in": "r²SCAN+U (U = 2.4 eV on Ni and 1.7 eV on Mn)", "starting_structure": "a calculated one from the Materials Project"}, "ground_state": {"method": "r²SCAN+U", "program": "our DFT code", "energy_above_hull_meV_per_atom": 0, "magnetic_order_without_4f_moments": "ferromagnetic"}, "notes_on_the_results": {"notes": ["The field's k-mesh was a little too coarse. So HSE06's response is corrected by half of the change that PBEsol+U shows from that mesh to a converged one, since HSE06's electronic permittivity changed by about that share in our tests. Uncorrected, the mean electronic permittivity is 5.42."]}, "run_times": {"this_property": ["Our DFT code, HSE06 single point (20 atoms, 24 k-points, spin-polarised): 3.2 min on 16 vCPUs (AMD EPYC).", "Our DFT code, HSE06 DFPT permittivity and Born charges with their ground state (20 atoms, 24 k-points, spin-polarised): 23 min on 32 vCPUs (AMD EPYC).", "Our DFT code, PBEsol+U single point (20 atoms, 36 k-points, spin-polarised): 27 s on 4 vCPUs (AMD EPYC).", "Our DFT code, PBEsol+U single point (20 atoms, 200 k-points, spin-polarised): 21 s on 16 vCPUs (AMD EPYC).", "Our DFT code, PBEsol+U single point with band energies, 3 runs (20 atoms, 200 k-points, spin-polarised): from 29 s (bands at 10 k-points) to 38 s (bands at 98 k-points) on 16 vCPUs (AMD EPYC), summing to 98 s.", "Our DFT code, PBEsol+U DFPT permittivity and Born charges with their ground state, 2 runs (20 atoms, spin-polarised): 1.7 min (24 k-points) and 6.1 min (72 k-points, 384-point k-mesh for the field's response in a reduced basis) on 16 vCPUs (AMD EPYC).", "Together these used 16 vCPU-hours."]}}